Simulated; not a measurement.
{"formula": "YScNi2Al4", "space_group": "Amm2", "property": "relaxed structure and formation energy", "method": {"name": "r²SCAN", "program": "dft", "known_error": "On alloys and other crystals with few anions or none in our tests, it missed measured formation enthalpies by 0.05 eV per atom and volumes by 1.5% on average. Its competing phases and elements may have used any of our builds. Put on one zero, their energies agreed within 0.13 meV per atom in nine of ten, but about one magnetic run in fifty ended in another state."}, "notes": ["A learned potential took the relaxation's first steps, and DFT finished it. No distortion of lower symmetry was looked for, except any that an order of spins or orbitals brings, so the crystal may be unstable against one.", "The hull is built from a list of measured and predicted phases of these elements, in the same method. Most of those were relaxed by a learned potential and then loosely by DFT, which in a few left the potential's cell as it was.", "In our tests the cohesive energies of 22 transition metals missed by 0.4 eV per atom on average, and a compound carries its elements' errors in proportion.", "The states at the Fermi level are averaged over about 0.1 eV.", "A label such as Ni1 counts that element's sites, in the structure's order.", "Our list of phases has no other structure of this formula, so none was compared."], "values": {"formation_energy_eV_per_atom": -0.67, "energy_above_hull_meV_per_atom": 14, "cohesive_energy_eV_per_atom": 4.65, "band_gap_eV": 0.0, "states_at_fermi_level_per_eV_per_atom": 0.41, "unenhanced_sommerfeld_coefficient_mJ_per_K2_per_mol_of_atoms": 0.96, "density_g_per_cm3": 4.46, "volume_Å3_per_atom": 16.72, "magnetic_order": "none", "dimensions_of_bonding": 3, "is_polar": true, "nearest_neighbours_Å": {"Ni–Al": 2.43, "Sc–Ni": 2.69, "Y–Ni": 2.74}, "neighbours": {"Y": "3 Ni (1 at 2.74 and 2 at 2.97 Å), 10 Al (4 at 3.03, 2 at 3.12 and 4 at 3.23 Å) and 2 Sc at 3.60 Å", "Sc": "3 Ni (1 at 2.69 and 2 at 3.01 Å), 10 Al (4 at 2.98, 2 at 3.06 and 4 at 3.22 Å) and 2 Y at 3.60 Å", "Ni1": "6 Al (2 at 2.44 and 4 at 2.51 Å) and 3 Y (1 at 2.74 and 2 at 2.97 Å)", "Ni2": "6 Al (2 at 2.43 and 4 at 2.46 Å) and 3 Sc (1 at 2.69 and 2 at 3.01 Å)", "Al1": "3 Ni (1 at 2.43 and 2 at 2.51 Å), 4 Al (1 at 2.73, 2 at 2.86 and 1 at 3.11 Å), 2 Sc at 2.98 Å and 3 Y (1 at 3.12 and 2 at 3.23 Å)", "Al2": "3 Ni (1 at 2.44 and 2 at 2.46 Å), 4 Al (1 at 2.60, 2 at 2.86 and 1 at 3.11 Å), 2 Y at 3.03 Å and 3 Sc (1 at 3.06 and 2 at 3.22 Å)"}, "shortest_distances_of_other_pairs_Å": {"Ni–Ni": 4.0}, "lowest_mixture_of_other_formulas": [{"formula": "ScNiAl2", "space_group": "Cmcm", "share_of_atoms": 0.5, "formation_energy_eV_per_atom": -0.686, "structure_is_from": "the Materials Project"}, {"formula": "YNiAl2", "space_group": "Cmcm", "share_of_atoms": 0.5, "formation_energy_eV_per_atom": -0.681, "structure_is_from": "the Materials Project"}], "energy_above_that_mixture_meV_per_atom": 14}, "structure": {"cell": {"a": 6.752, "b": 4.026, "c": 9.842}, "sites": [["Y", "2a", 0, 0, 0], ["Sc", "2b", 0.5, 0, 0.1265], ["Ni", "2a", 0, 0, 0.2783], ["Ni", "2b", 0.5, 0, 0.8533], ["Al", "4c", 0.2023, 0, 0.7154], ["Al", "4c", 0.3074, 0, 0.4082]], "relaxed_in": "r²SCAN", "before_relaxation": {"source": "a calculated one from the Open Quantum Materials Database", "space_group": "Amm2", "cell": {"a": 6.781, "b": 4.046, "c": 9.82}, "sites": [["Y", "2a", 0, 0, 0], ["Sc", "2b", 0.5, 0, 0.1274], ["Ni", "2a", 0, 0, 0.2791], ["Ni", "2b", 0.5, 0, 0.8532], ["Al", "4c", 0.203, 0, 0.7132], ["Al", "4c", 0.3073, 0, 0.4114]]}}, "notes_on_the_results": {"notes": ["The formation energy is relative to hcp Y (ferromagnetic in r²SCAN, unlike the real metal; the moments lower that metal by about 40 meV per Y atom), hcp Sc (ferromagnetic in r²SCAN, unlike the real metal; the moments lower that metal by about 40 meV per Sc atom), ferromagnetic fcc Ni and fcc Al.", "No lower state came from starting with parallel or opposed spins."]}, "run_times": {"relaxation_and_ground_state": ["The learned potential PET-OMat, first guess at the structure, which DFT may not use (8 atoms): 12 s on 4 vCPUs (AMD EPYC).", "r²SCAN single point, 8 runs (8 atoms): from 12 s (240 k-points, light settings) to 25 s (240 k-points, spin-polarised, light settings) on 4 vCPUs (AMD EPYC), summing to 2.4 min.", "r²SCAN single point, 4 runs (16 atoms, spin-polarised, light settings): from 13 s (120 k-points) to 17 s (144 k-points) on 16 vCPUs (AMD EPYC), summing to 61 s.", "r²SCAN relaxation, 2 runs (8 atoms): 13 s (288 k-points, 6 steps) and 15 s (750 k-points, 4 steps) on 16 vCPUs (AMD EPYC).", "r²SCAN single point with band energies (8 atoms, 320 k-points, bands at 286 k-points): 11 s on 16 vCPUs (AMD EPYC).", "Together these used 37 vCPU-minutes."]}}